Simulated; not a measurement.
{"formula": "Na3VO3S", "space_group": "R3c", "property": "piezoelectric response", "method": {"name": "r²SCAN, from the Berry phases and stresses of strained cells, the Born charges and the vibrations at Γ, at 0 K", "program": "dft", "known_error": "In our tests of r²SCAN on three crystals like wurtzite, d₃₃ was 2 to 20% from the measured one, and a soft crystal's coefficients, or those whose electrons' and atoms' parts largely cancel, can be much further off."}, "notes": ["The coefficients are the independent ones of one domain, in Voigt's notation, with x along a and y in the plane of a and b. e is for a held strain, and d for a free crystal. Both change sign in the inverted crystal.", "The remaining notes are on the crystal's structure and ground state.", "In a chromate or an alkali metal's vanadate, the gap in r²SCAN can be too wide, as four were by 15 to 23% in our tests."], "structure": {"cell": {"a": 8.51, "c": 12.164}, "sites": [["Na", "18b", -0.0003, 0.309, 0], ["V", "6a", 0, 0, 0.2176], ["O", "18b", 0.0002, 0.1888, 0.1742], ["S", "6a", 0, 0, 0.4009]], "relaxed_in": "r²SCAN", "starting_structure": "a calculated one from the Materials Project"}, "values": {"largest_longitudinal_e_C_per_m2": 0.13, "largest_longitudinal_d_pC_per_N": 2.9, "largest_shear_d_pC_per_N": 5.0, "size_of_hydrostatic_d_pC_per_N": 0.8, "largest_longitudinal_g_mV_m_per_N": 47.7, "largest_thickness_coupling_k2_percent": 0.4, "largest_shear_thickness_coupling_k2_percent": 0.7, "largest_clamped_film_e31f_C_per_m2": 0.11, "largest_harvesting_figure_GPa": 0.21, "e_C_per_m2": {"e15": -0.07, "e22": 0.08, "e31": -0.08, "e33": 0.07}, "d_pC_per_N": {"d15": -1.7, "d22": 2.3, "d31": -1.7, "d33": 2.7}, "elastic_constants_GPa": {"C11": 59.5, "C12": 29.1, "C13": 28.6, "C33": 64.8, "C44": 24.4, "C14": 5.8}}, "ground_state": {"method": "r²SCAN", "program": "dft", "energy_above_hull_meV_per_atom": 0, "magnetic_order": "none"}, "notes_on_the_results": {"notes": ["The longitudinal e is largest in size along (x, y, z) = (0.00, −0.92, 0.38), at −0.13 C/m². Of that, +0.20 comes from the electrons with the atoms held, and −0.33 from the atoms' shifts.", "A plate's most nearly longitudinal thickness vibration has a coupling k² of up to 0.4%, with the plate's normal along (x, y, z) = (0.00, −0.95, 0.30). Along it, the static permittivity with the cell held is 6.7, and the stiffness against stretching is 69 GPa. A shear thickness vibration's k² is up to 0.7%, with the normal along (x, y, z) = (0.00, −0.60, 0.80). Its motion is along (x, y, z) = (0.00, 0.75, 0.66), with an e of 0.09 C/m² in size and a stiffness at zero field of 18.6 GPa. The static permittivity along that normal is 6.6.", "In a film that its substrate holds in the plane, the transverse coefficient e₃₁,f, which is the charge on its faces for a stretch in the plane, is up to 0.11 C/m² in size, with the film's normal along (x, y, z) = (0.00, 0.14, 0.99). With that normal, e₃₁,f is −0.11 C/m² for a stretch along (x, y, z) = (1.00, 0.00, 0.00), against −0.10 for one across that. Of the −0.11, +0.42 comes from the electrons with the atoms held, and −0.53 from the atoms' shifts, to which the vibration at 847 cm⁻¹ (92% O, by kinetic energy) gives −0.32. The harvesting figure e₃₁,f²/ε is up to 0.21 GPa, with the normal along (x, y, z) = (0.00, 0.14, 0.99), where the film's relative permittivity is 6.6.", "In size, the largest longitudinal d is 2.9 pC/N, along (x, y, z) = (0.00, −0.96, 0.29). The largest voltage coefficient g of a plate with electrodes on its faces, which is d over the free crystal's permittivity, both along its normal, is 47.7 mV m/N, along (x, y, z) = (0.00, −0.96, 0.29). The largest shear coefficient of any cut is 5.0 pC/N in size, with the field along (x, y, z) = (0.00, −0.61, 0.79), and the shear in a plane that contains the field. The hydrostatic coefficient, which is the polarisation that an equal pressure on all sides gives, is 0.8 pC/N in size. For a field along the polar axis, in whichever sense gives the larger result, the least of the three principal strain coefficients is −1.7 pC/N."]}, "run_times": {"this_property": ["r²SCAN DFPT Γ-point phonons, permittivity and Born charges with their ground state (16 atoms, 50 k-points, further k-points of its own for the field's response): 32 s on 16 vCPUs (AMD EPYC).", "r²SCAN single point with Berry-phase polarisation, 5 runs (16 atoms, 4×4×4 k-mesh): 13 to 23 s each on 4 vCPUs (AMD EPYC), summing to 95 s.", "Together these used 15 vCPU-minutes."]}}